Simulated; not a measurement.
{"formula": "MgMn5O8", "space_group": "I-4m2", "property": "band gap", "method": {"name": "HSE06, without phonons or spin–orbit coupling", "program": "dft", "known_error": "In our tests on 44 magnetic insulators of 3d metals, HSE06 missed the measured gap, mostly an edge of absorption, by 0.7 eV on average, and was usually too wide."}, "notes": ["The least direct gap is taken within one spin.", "HSE06's band edges were sought on its k-mesh, at points where the ground state's bands lie at or near their edges, and where its own levels pointed to a narrower gap. So a place that symmetry doesn't fix is usually taken from those bands, and is only rough.", "Excitations within a partly filled d shell can absorb light far below this gap.", "Coordinates of k are in the reciprocal axes of the conventional cell.", "The remaining notes are on the crystal's structure and ground state.", "r²SCAN+U can choose the wrong magnetic order, or give one to a crystal that really has none."], "caution": "The crystal's structure or ground state is in some doubt; see the notes after the results.", "structure": {"cell": {"a": 5.754, "c": 9.415}, "sites": [["Mg", "2a", 0, 0, 0], ["Mn", "2c", 0, 0.5, 0.25], ["Mn", "8i", 0.2512, 0, 0.3757], ["O", "8i", 0.2221, 0, 0.6172], ["O", "8i", 0.2741, 0, 0.129]], "relaxed_in": "r²SCAN+U (U = 1.7 eV on Mn)", "starting_structure": "a calculated one from the Materials Project"}, "values": {"band_gap_eV": 2.77, "gap_type": "indirect, but nearly direct", "valence_top_at": "near k = (0.35, 0.35, 0.49)", "conduction_bottom_at": "near k = (0.51, 0.49, 0.4)", "least_direct_gap_eV": 2.8, "least_direct_gap_at": "near k = (0.5, 0.5, 0.39)", "sizes_of_the_largest_moments_within_atomic_spheres_μB": {"Mn": 4.04}}, "ground_state": {"method": "r²SCAN+U", "program": "dft", "energy_above_hull_meV_per_atom": 2, "band_gap_eV": 1.43, "magnetic_order": "ferrimagnetic", "kind_of_order_is_decided_in_this_method": false}, "notes_on_the_results": {"notes": ["At their nearest, the two edges' k-points lie 0.26 Å⁻¹ apart.", "Both edges belong to the majority spin.", "The remaining notes are on the crystal's structure and ground state.", "The magnetic order is undecided, since most of the net moment is that of Mn spins, alone or in chains or layers, on which the other spins' couplings largely cancel, and no order was obtained that differs only in that these alternate.", "In its magnetic order, a distortion strains the crystal by up to 0.4% and shifts atoms by up to 0.01 Å, which is averaged out in the structure that is given."]}, "run_times": {"this_property": ["HSE06 single point with band energies (14 atoms, 48 k-points, bands at 5 k-points, spin-polarised): 53 s on 16 vCPUs (AMD EPYC)."]}}